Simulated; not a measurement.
{"step": "Ir(C2H4)* → Ir* + C2H4*", "face": "IrSi(011)", "about": "Part of a network of reactions for the thermal atomic layer deposition of IrSi on itself. The slab was cut from the crystal at rev-vdW-DF2's lattice (a = 5.556, b = 3.295, c = 6.265 Å), and is 7.4 Å thick, with its lowest 50% of atoms held and Si outermost. In rev-vdW-DF2 it had the lowest surface energy, by only 1 to 3%, of 38 endings of 9 low-index faces that aren't polar, each in its smallest cell, at chemical potentials midway between those of the film's equilibria with its two neighbouring solids. In rev-vdW-DF2's tests of this slab with Cl, CO and an adatom, a finer k-mesh than the energies' moved an energy of adsorption by up to 0.03 eV (1.6%), and more held layers by 0.07 eV (4.1%), where the percentages are of those energies' mean size.", "method": "Plane-wave PAW DFT in our DFT code. rev-vdW-DF2 made the structures and vibrations, from starts that learned potentials proposed, and r²SCAN+rVV10, optB88-vdW and RPBE are single points on those structures. optB88-vdW is close kin to rev-vdW-DF2, so their agreement shows little, and RPBE has no dispersion, so it binds large fragments too weakly. A star marks what is adsorbed. Each fragment is alone in its cell on a clean face, where a film that grows is crowded and rough. Energies are electronic, with no zero-point energy unless they say so. The slab is Ir48Si48, with its lowest 48 atoms held, in a cell of 1.57 nm² by 25 Å, with a dipole correction. Its k-mesh is 2×2 shifted for structures and 2×2 shifted for energies, which are extrapolated from a Gaussian smearing of 0.2 eV. Each energy had a search for lower electronic states. rev-vdW-DF2's also tested for a magnet, and the other methods have spin only where it found one. Wavenumbers are with the slab held still, so by the reduced mass the stretch of a bond to one of its atoms is too low, by up to about half where that atom is much the lighter. Reactants and products are each at their lowest found, and apart, from runs that aren't among those timed here. Atoms count as bonded within 1.22 times the sum of their covalent radii plus 0.1 Å, and hollows of different stacking aren't told apart.", "search": "The learned potential PET-MAD began 32 scans, and refined the lowest, which it also tried at 24 other places. Another learned potential climbed from 32 copies of the lowest tops. DFT tried 2 of the lowest paths, and a lower one may exist. Moves between sites and conformers are taken to be faster than the step. One calculator jumped between all these structures, which is the likely cause of any warning on its trajectory's energy.", "known_errors": ["Against 15 barriers of small molecules on Ru, Rh, Ir and NiAl, derived from measurements (three are those of functionals that match molecular beams, one of them RPBE), the mean absolute error was 0.41 eV (46% of the mean size) in rev-vdW-DF2, 0.50 (55%) in r²SCAN+rVV10, 0.35 (39%) in optB88-vdW and 0.16 (18%) in RPBE. On average rev-vdW-DF2 put the 7 from the gas 0.56 eV (77%) too low, the 5 splittings on the surface 0.29 eV (31%) too low and the 3 recombinations 0.28 eV (22%) too high. In rev-vdW-DF2, 29 differences between them of over 0.2 eV (0.87 on average) were 58% off, and 86% had the right sign. So rev-vdW-DF2 missed our pass mark (0.2 eV and 25%, with differences under 50% off and 85% right in sign). RPBE met it. Trends between faces are barely tested. No measured case had a halogen, a precursor or a large ligand, or was on Mo or a silicide.", "In all 26 whole reactions that were checked against tabulated enthalpies (of metal halides, carbonyls and RuO₄), all four methods put the way from the gaseous precursor to the film too far uphill, by a mean 1.6 to 1.9 eV a molecule (47% to 57% of the mean size). Their spread doesn't show this error, and how it's shared among the steps is unknown.", "A random 162 steps were searched again on PET-MAD alone, about three times as hard and from another seed. In rev-vdW-DF2 its top was over 0.1 eV lower (about 14% of a typical barrier) in 24, and that much higher in 11. Only 10 of the lower ones were converged saddles that lead to the products, and those were at most 0.5 eV lower.", "As a test of the program alone, VASP made r²SCAN+rVV10 single points on the same structures for 1099 steps of smaller fragments without spin. Its barriers differed from our DFT code's by a mean 0.004 eV (0.6% of their mean size), and by at most 0.03."], "outcome": "The top is a saddle that was converged on DFT's forces, with a negative curvature along its mode. DFT relaxations from its two sides gave the structures before and after it. Those could stop at 0.05 eV/Å, so either may be a shelf and no true minimum.", "top_above_the_reactants_eV": {"rev-vdW-DF2": 1.33, "r²SCAN+rVV10": 1.44, "optB88-vdW": 1.27, "RPBE": 1.33, "range": "0.17 eV, 13% of their mean size (0.17 eV without RPBE)"}, "reaction_energy_eV": {"rev-vdW-DF2": 0.64, "r²SCAN+rVV10": 0.64, "optB88-vdW": 0.62, "RPBE": 0.79, "range": "0.17 eV, 25% of their mean size (0.02 eV without RPBE)", "signs": "agree"}, "rates": {"about": "By transition-state theory, at kT/h over the highest in free energy of the top and the two sides, with no tunnelling, diffusion or count of equivalent paths. Where two fragments meet, a constant is per site, and is to be multiplied by both coverages. The adsorbate's atoms vibrate harmonically on a rigid slab, with imaginary modes and those under 50 cm⁻¹ raised to that, which understates the entropy of what is loosely bound.", "°C": [200, 300, 400], "forward": {"rev-vdW-DF2_zero_point_change_to_the_top_eV": -0.04, "rev-vdW-DF2_prefactor_over_the_top_at_300_°C_per_s": "7.6e+12", "log10_rate_constant_per_s": {"rev-vdW-DF2": [-0.9, 1.5, 3.3], "r²SCAN+rVV10": [-2.0, 0.6, 2.5], "optB88-vdW": [-0.3, 2.1, 3.7], "RPBE": [-0.9, 1.5, 3.3], "range": [1.7, 1.5, 1.2], "range_without_RPBE": [1.7, 1.5, 1.2]}}, "backward": {"rev-vdW-DF2_zero_point_change_to_the_top_eV": -0.04, "rev-vdW-DF2_prefactor_over_the_top_at_300_°C_per_s": "4.8e+13", "log10_rate_constant_per_s": {"rev-vdW-DF2": [6.6, 7.9, 8.9], "r²SCAN+rVV10": [5.5, 7.0, 8.1], "optB88-vdW": [7.1, 8.3, 9.2], "RPBE": [8.2, 9.2, 10.0], "range": [2.7, 2.2, 1.9], "range_without_RPBE": [1.6, 1.3, 1.1]}}}, "in_rev-vdW-DF2": {"apart": {"Ir(C2H4)*": "Ir to 4 Ir and 2 Si", "Ir*": "Ir to 4 Ir and 2 Si", "C2H4*": "C to 1 Si; C to 1 Ir"}, "along_the_path": {"before": {"eV_against_the_top_on_the_structures_mesh": -1.02, "parting_Ir1–C5_Å": 2.1, "bonded": "Ir to 4 Ir and 2 Si; C to 1 Si"}, "top": {"eV_against_the_top_on_the_structures_mesh": 0.0, "parting_Ir1–C5_Å": 3.49, "bonded": "Ir to 4 Ir and 2 Si; C to 1 Si"}, "after": {"eV_against_the_top_on_the_structures_mesh": -0.64, "parting_Ir1–C5_Å": 4.41, "bonded": "Ir to 4 Ir and 2 Si; C to 1 Ir; C to 1 Si"}}, "at_the_top": {"bonds_to_the_slab_Å": {"Ir1–Si(s)": [2.25, 2.35], "Ir1–Ir(s)": [2.58, 2.69, 2.71, 2.81], "C2–Si(s)": [2.14]}, "own_bonds_Å": {"C2–H3": 1.09, "C2–H4": 1.09, "C2–C5": 1.39, "C5–H6": 1.09, "C5–H7": 1.09}, "bader_charge_e": -1.05, "bader_charges_e": {"Ir1": -0.9, "C2": -0.34, "H3": 0.08, "H4": 0.07, "C5": -0.09, "H6": 0.07, "H7": 0.07}, "work_function_eV": {"clean": 4.95, "with_it": 4.51}, "d_band_centre_of_the_bonded_atoms_when_clean_eV": -2.11, "largest_move_of_a_slab_atom_Å": 0.58, "wavenumbers_cm-1": "18i 70 97 121 137 151 164 258 501 787 843 867 884 1187 1217 1407 1485 3037 3056 3121 3156", "structure_Å": "Ir1 0.00 0.00 0.66; C2 -3.58 2.32 2.25; H3 -3.77 3.40 2.27; H4 -4.45 1.68 2.40; C5 -2.31 1.83 2.53; H6 -2.14 0.78 2.73; H7 -1.44 2.50 2.59; Si(s) -0.19 0.13 -1.68; Ir(s) 1.88 1.31 -0.75; Ir(s) -2.44 -0.21 -0.70; Ir(s) -0.48 -2.18 -0.62; Ir(s) -0.74 2.32 -0.52; Si(s) 1.91 -1.18 0.45; Si(s) -3.08 2.05 0.19"}}, "run_times": ["a search for a fragment's poses with the learned potential PET-MAD (103 atoms): 525 s on 16 vCPUs (AMD EPYC).", "a search for a step's saddles with the learned potential PET-MAD (103 atoms): 2,241 s on 16 vCPUs (AMD EPYC).", "rev-vdW-DF2 search for a saddle and its ends in our DFT code, with the learned potential PET-MAD choosing the steps, 2 runs (103 atoms): 267 to 1,093 s each on 16 vCPUs (AMD EPYC).", "rev-vdW-DF2 relaxation of a slab in our DFT code (96 atoms): 55 s on 16 vCPUs (AMD EPYC).", "rev-vdW-DF2 single point on a slab in our DFT code, with a search for lower electronic states, 3 runs (96 to 103 atoms): 29 to 396 s each on 16 vCPUs (AMD EPYC, Intel Xeon).", "r²SCAN+rVV10 single point on a slab in our DFT code, with a search for lower electronic states, 2 runs (96 to 103 atoms): 116 to 250 s each on 16 vCPUs (AMD EPYC, Intel Xeon).", "optB88-vdW single point on a slab in our DFT code, with a search for lower electronic states, 2 runs (96 to 103 atoms): 31 to 41 s each on 16 vCPUs (AMD EPYC).", "RPBE single point on a slab in our DFT code, with a search for lower electronic states, 2 runs (96 to 103 atoms): 21 to 47 s each on 16 vCPUs (AMD EPYC).", "searches for saddles and their ends with a learned potential, and not DFT (103 atoms): 37 s on one shared H100.", "rev-vdW-DF2 force constants of an adsorbate by finite differences in our DFT code, 2 runs (103 atoms): 381 to 518 s each on 16 vCPUs (AMD EPYC)."]}